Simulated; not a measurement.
{"formula": "Rb2Pu2TiS6", "space_group": "C2/m", "property": "magnetic ground state among collinear orders", "method": {"name": "r²SCAN+rVV10", "program": "dft", "known_error": "On compounds of Ce, Yb and the actinides in our tests, it told rightly whether a magnet has a net moment or is an antiferromagnet in 29 of 41, and gave moments to 30 of 43 that have no magnetic order."}, "notes": ["The moments are spins alone, and a site's is that within a sphere whose radius is about 0.4 of its atom's shortest bond.", "A label such as S1 counts that element's sites, in the structure's order.", "The values with spin–orbit coupling rest on a further run, with no atom moved and the spins started along c. All the others leave it out. A small change in an actinide's spin doesn't show that the coupling matters little.", "A partly filled 5f shell has several states in r²SCAN, and a calculation can end in one that is up to 0.1 eV per atom above the lowest, with another gap and another ranking of the magnetic orders.", "The moments on plutonium are the spins alone, without the orbital moment, which opposes the spin and is usually as large or larger. The real moments on plutonium, and their order, may be quite different, or they may vanish. With five 5f electrons plutonium's real moment is about 1 μB at most, and with six it is zero, so a larger spin here doesn't mean a larger real moment.", "r²SCAN puts the filled 5f levels of plutonium too high and the empty ones too low, so the real gap may be much wider than r²SCAN's.", "The ground state's two gaps alone don't show whether spin–orbit coupling has inverted the bands."], "caution": "Some of these results are doubtful; see the notes after them.", "values": {"magnetic_order": "ferromagnetic", "kind_of_order_is_decided_in_this_method": false, "net_moment_μB_per_formula_unit": 10.0, "magnetisation_T": 0.38, "site_moments_μB": {"Pu": 4.64, "Ti": 0.22, "S1": -0.05, "S2": -0.06}, "with_spin_orbit": {"sizes_of_spin_moments_μB": {"Pu": 4.44, "Ti": 0.27}, "net_spin_moment_μB_per_formula_unit": 9.69}, "without_it_on_the_same_k_points": {"sizes_of_spin_moments_μB": {"Pu": 4.64, "Ti": 0.22}, "net_spin_moment_μB_per_formula_unit": 10.0}, "list_of_orders": [{"order": "parallel spins", "energy_meV_per_magnetic_atom": 0}, {"order": "spins opposed in none of the Pu–Pu pairs at 3.88 Å, none at 3.94 Å and all at 8.00 Å", "energy_meV_per_magnetic_atom": 0.0}, {"order": "spins opposed in none of the Pu–Pu pairs at 3.88 Å, half at 3.94 Å and half at 8.00 Å", "energy_meV_per_magnetic_atom": 7.4}, {"order": "spins opposed in all of the Pu–Pu pairs at 3.88 Å, half at 3.94 Å and half at 8.00 Å", "energy_meV_per_magnetic_atom": 15.3}]}, "structure": {"cell": {"a": 6.865, "b": 11.608, "c": 8.04, "beta": 107}, "sites": [["Rb", "4g", 0, 0.1725, 0], ["Pu", "4h", 0, 0.3331, 0.5], ["Ti", "2c", 0, 0, 0.5], ["S", "4i", 0.2356, 0, 0.3174], ["S", "8j", 0.217, 0.1512, 0.6855]], "relaxed_in": "r²SCAN+rVV10", "starting_structure": "a calculated one from the Alexandria database"}, "ground_state": {"method": "r²SCAN+rVV10", "program": "dft", "energy_above_hull_meV_per_atom": 59}, "notes_on_the_results": {"notes": ["By their coarse meshes of k-points, the list's energies can be several meV off.", "The magnetic order is undecided, since the lowest states are too close to rank with confidence. One of them has opposed spins and no net moment, and the values are for another.", "This is the lowest state found from ten collinear starts. The list's distances and energies, per Pu, are from rougher runs with fewer k-points, on the structure relaxed from parallel spins. With the full k-points, and relaxed only where that promised a gain, the best other state lies 0.1 meV per Pu higher. The list leaves out further states, from +19.1 up."]}}